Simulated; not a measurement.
{"formula": "CaNi2(VO)2(PO4)4", "space_group": "Pmc2_1", "property": "effective masses", "method": {"name": "r²SCAN+U without spin–orbit coupling or phonons, as the bare bands' conductivity masses, averaged over each edge's carriers at 300 K", "program": "The DFT code and BoltzTraP2 26.3.1"}, "notes": ["A carrier's mass is the harmonic mean over directions.", "The distance to the next band is the least at one k-point, among the states within 0.1 eV of the edge.", "A density-of-states mass is that of one band with both spins which would hold as many carriers.", "The moments are held in their order, which a real crystal may have lost at 300 K. Another order, even of nearly the same energy, can halve or double a heavy mass.", "Values are capped at 50 mₑ. A heavier mass is only rough, and the interpolation's noise can make it far too light.", "These masses can depend strongly on the U, and with the same U two codes differed by a quarter in one of our tests. Real carriers in such a crystal may hop as small polarons, which are left out.", "Coordinates of k are in the reciprocal axes of the conventional cell.", "The remaining notes are on the crystal's structure and ground state.", "In our tests on oxides of divalent Mn or Ni, the gap in r²SCAN with a U was mostly too narrow, by up to 1.8 eV.", "r²SCAN+U can choose the wrong magnetic order, or give one to a crystal that really has none."], "caution": "Some of these results are doubtful; see the notes after them.", "values": {"electron_mass_mₑ": 33, "electron_masses_by_direction_mₑ": {"along a": 15, "along c": "over 50", "along b": "over 50"}, "electron_density_of_states_mass_mₑ": 13, "effective_density_of_conduction_states_at_300_K_per_cm3": 1.2e+21, "conduction_bottom_at": "zone-boundary point k = (0, 0.5, 0)", "distance_to_the_next_conduction_band_of_its_spin_eV": 0.0, "distance_to_the_conduction_bottom_of_the_other_spin_eV": 0.12, "hole_mass_mₑ": 6.0, "hole_masses_by_direction_mₑ": {"along a": 2.3, "along c": 16, "along b": "over 50"}, "hole_density_of_states_mass_mₑ": 4.9, "effective_density_of_valence_states_at_300_K_per_cm3": 2.7e+20, "valence_top_at": "Γ", "distance_to_the_next_valence_band_of_its_spin_eV": 0.0, "distance_to_the_valence_top_of_the_other_spin_eV": 0.16}, "structure": {"cell": {"a": 6.307, "b": 7.772, "c": 13.703}, "sites": [["Ca", "2a", 0, 0.0893, 0.0037], ["Ni", "4c", 0.2532, 0.2577, 0.2197], ["V", "2a", 0, 0.4089, 0.6015], ["V", "2b", 0.5, 0.0895, 0.8324], ["P", "2a", 0, 0.0912, 0.7718], ["P", "2a", 0, 0.3299, 0.4122], ["P", "2b", 0.5, 0.1783, 0.0163], ["P", "2b", 0.5, 0.4, 0.661], ["O", "2a", 0, 0.077, 0.2133], ["O", "2a", 0, 0.2001, 0.4993], ["O", "2a", 0, 0.245, 0.7045], ["O", "2a", 0, 0.4104, 0.1662], ["O", "2a", 0, 0.4988, 0.9792], ["O", "2b", 0.5, 0.0004, 0.4587], ["O", "2b", 0.5, 0.0899, 0.2668], ["O", "2b", 0.5, 0.2481, 0.7344], ["O", "2b", 0.5, 0.2976, 0.9282], ["O", "2b", 0.5, 0.4257, 0.2117], ["O", "4c", 0.1894, 0.0983, 0.8435], ["O", "4c", 0.2014, 0.3229, 0.3541], ["O", "4c", 0.3002, 0.186, 0.0786], ["O", "4c", 0.3005, 0.3823, 0.5985]], "relaxed_in": "r²SCAN+U (U = 2.4 eV on Ni and 1 eV on V)", "starting_structure": "a calculated one from the Materials Project"}, "ground_state": {"method": "r²SCAN+U", "program": "dft", "energy_above_hull_meV_per_atom": 46, "magnetic_order": "ferromagnetic", "kind_of_order_is_decided_in_this_method": false}, "notes_on_the_results": {"notes": ["Electrons, whose edge lies at the zone-boundary point k = (0, 0.5, 0): 14.9 mₑ along a, 55 along c and 220 along b, with a harmonic mean of 33.3. Their density-of-states mass, that of one band with both spins which would hold as many carriers as all their valleys do, is 13.0 mₑ. At the edge's own wavevector, the next band of its spin lies 0.02 eV higher. Among the states within 0.1 eV of the edge, that vertical distance falls to zero. The other spin's edge lies about 0.12 eV higher.", "Holes, whose edge lies at Γ: 2.32 mₑ along a, 15.7 along c and 550 along b, with a harmonic mean of 6.04. Their density-of-states mass, that of one band with both spins which would hold as many carriers as all their valleys do, is 4.90 mₑ. At the edge's own wavevector, the next band of its spin lies 0.06 eV lower. Among the states within 0.1 eV of the edge, that vertical distance falls to zero. The other spin's edge lies about 0.16 eV lower.", "The gap of these bands, 1.23 eV, is well under HSE06's, 2.32, but HSE06 can overstate the gaps of such compounds, so either may be the nearer.", "The remaining notes are on the crystal's structure and ground state.", "The magnetic order is undecided, since the lowest states are too close to rank with confidence.", "The gap depends on the order: in r²SCAN+U and on the same k-points, another state, with opposed spins and no net moment, has a gap that is 0.05 eV wider."], "on_the_method": {"known_error": "We have no test on magnets or on bands as narrow as its electrons' and holes', whose masses depend strongly on the functional and the U, and whose real carriers often hop as small polarons."}}, "run_times": {"this_property": ["r²SCAN+U single point with band energies, 8 runs (54 atoms, 64 k-points, spin-polarised): from 76 s (bands at 24 k-points) to 6.3 min (bands at 160 k-points) on 16 vCPUs (AMD EPYC), summing to 33 min.", "BoltzTraP2, band interpolation and Boltzmann transport (54 atoms, 22 bands, 149 irreducible k-points): 4 s on 4 vCPUs (AMD EPYC).", "Together these used 8.7 vCPU-hours."]}}